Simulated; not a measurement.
{"formula": "Y6Pd2Si", "space_group": "P-62m", "property": "relaxed structure and formation energy", "method": {"name": "r²SCAN", "program": "dft", "known_error": "On alloys and other crystals with few anions or none in our tests, it missed measured formation enthalpies by 0.05 eV per atom and volumes by 1.5% on average. Its competing phases and elements may have used any of our builds. Put on one zero, their energies agreed within 0.13 meV per atom in nine of ten, but about one magnetic run in fifty ended in another state."}, "notes": ["A learned potential took the relaxation's first steps, and DFT finished it. No distortion of lower symmetry was looked for, except any that an order of spins or orbitals brings, so the crystal may be unstable against one.", "The hull is built from a list of measured and predicted phases of these elements, in the same method. Most of those were relaxed by a learned potential and then loosely by DFT, which in a few left the potential's cell as it was.", "In our tests the cohesive energies of 22 transition metals missed by 0.4 eV per atom on average, and a compound carries its elements' errors in proportion.", "The states at the Fermi level are averaged over about 0.1 eV.", "A label such as Y1 counts that element's sites, in the structure's order.", "The formation energy is relative to hcp Y (ferromagnetic in r²SCAN, unlike the real metal; the moments lower that metal by about 40 meV per Y atom), fcc Pd (ferromagnetic in r²SCAN, unlike the real metal; the moments lower that metal by about 10 meV per Pd atom) and diamond Si.", "Our list of phases has no other structure of this formula, so none was compared.", "r²SCAN can give a metal moments that are too large, or that the real one lacks, and can choose the wrong order."], "values": {"formation_energy_eV_per_atom": -0.555, "energy_above_hull_meV_per_atom": 98, "cohesive_energy_eV_per_atom": 4.73, "band_gap_eV": 0.0, "states_at_fermi_level_per_eV_per_atom": 0.51, "unenhanced_sommerfeld_coefficient_mJ_per_K2_per_mol_of_atoms": 1.21, "density_g_per_cm3": 5.59, "volume_Å3_per_atom": 25.56, "magnetic_order": "antiferromagnetic", "kind_of_order_is_decided_in_this_method": true, "net_moment_μB_per_formula_unit": 0.0, "dimensions_of_bonding": 3, "is_polar": false, "nearest_neighbours_Å": {"Y–Pd": 2.91, "Y–Si": 3.0}, "neighbours": {"Y1": "2 Pd at 2.91 Å, 2 Si at 3.00 Å and 8 Y (2 at 3.44, 4 at 3.50 and 2 at 3.54 Å) [distorted cuboctahedron]", "Y2": "1 Si at 3.09 Å, 4 Pd at 3.24 Å and 6 Y (2 at 3.44 and 4 at 3.50 Å)", "Pd": "9 Y (3 at 2.91 and 6 at 3.24 Å)", "Si": "9 Y (6 at 3.00 and 3 at 3.09 Å) [tricapped trigonal prism]"}, "lowest_mixture_of_other_formulas": [{"formula": "Y3Pd", "space_group": "Pnma", "share_of_atoms": 0.518, "formation_energy_eV_per_atom": -0.481, "structure_is_from": "the Materials Project"}, {"formula": "Y5Si3", "space_group": "P6_3/mcm", "share_of_atoms": 0.296, "formation_energy_eV_per_atom": -0.784, "structure_is_from": "the Materials Project"}, {"formula": "YPd", "space_group": "Cmcm", "share_of_atoms": 0.185, "formation_energy_eV_per_atom": -0.921, "structure_is_from": "the Materials Project"}], "energy_above_that_mixture_meV_per_atom": 98}, "structure": {"cell": {"a": 7.776, "c": 4.393}, "sites": [["Y", "3f", 0.2626, 0, 0], ["Y", "3g", 0.6024, 0, 0.5], ["Pd", "2c", "1/3", "2/3", 0], ["Si", "1b", 0, 0, 0.5]], "relaxed_in": "r²SCAN", "before_relaxation": {"source": "a calculated one from the Open Quantum Materials Database", "space_group": "P-62m", "cell": {"a": 7.856, "c": 4.258}, "sites": [["Y", "3f", 0.2613, 0, 0], ["Y", "3g", 0.6022, 0, 0.5], ["Pd", "2c", "1/3", "2/3", 0], ["Si", "1b", 0, 0, 0.5]]}}, "run_times": {"relaxation_and_ground_state": ["The learned potential PET-MAD, first guess at the structure, which DFT may not use (9 atoms): 10 s on 4 vCPUs (Intel Xeon).", "r²SCAN single point, 13 runs (9 atoms): from 10 s (225 k-points, light settings) to 99 s (225 k-points, spin-polarised, light settings) on 4 vCPUs (Intel Xeon), summing to 10 min.", "r²SCAN single point, 6 runs (spin-polarised): from 25 s (9 atoms, 225 k-points, light settings) to 49 s (9 atoms, 588 k-points) on 16 vCPUs, summing to 4.0 min.", "r²SCAN relaxation, 2 runs (spin-polarised, 5 steps): 50 s (9 atoms, 225 k-points) and 68 s (18 atoms, 5×5×5 k-mesh) on 16 vCPUs (Intel Xeon).", "r²SCAN single point with band energies (18 atoms, 294 k-points, bands at 72 k-points, spin-polarised): 72 s on 16 vCPUs (Intel Xeon).", "Together these used 2.6 vCPU-hours."]}}